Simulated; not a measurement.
{"formula": "Ag4Au3Zn", "space_group": "Immm", "property": "plasma frequency and Fermi velocity", "method": {"name": "r²SCAN", "program": "The DFT code and BoltzTraP2 26.3.1", "known_error": "In our tests on 28 metals, its plasma frequencies missed the measured ones by 13% in the median and were mostly too high, most of all in the magnets Fe and FeSn, at 1.7 and 2.6 times the measured."}, "notes": ["BoltzTraP2 interpolated the bands from 1734 irreducible k-points. The sums over the Fermi surface are at 300 K, without spin–orbit coupling. The plasma frequency is Drude's, unscreened. All electrons are taken to have one mean free path λ, which isn't calculated. Correlations that make electrons heavier are left out."], "values": {"plasma_frequency_eV": 8.23, "rms_fermi_velocity_1e5_m_per_s": 12.8, "resistivity_times_mean_free_path_1e-16_ohm_m2": 9.47, "lowest_plasma_frequency_eV": 7.82, "highest_plasma_frequency_eV": 8.58, "resistivity_times_mean_free_path_along_best_axis_1e-16_ohm_m2": 8.73, "resistivity_times_mean_free_path_along_worst_axis_1e-16_ohm_m2": 10.6}, "structure": {"cell": {"a": 4.692, "b": 4.749, "c": 12.266}, "sites": [["Ag", "4i", 0, 0, 0.2512], ["Ag", "4j", 0.5, 0, 0.1228], ["Au", "2a", 0, 0, 0], ["Au", "4j", 0.5, 0, 0.3787], ["Zn", "2c", 0.5, 0.5, 0]], "relaxed_in": "r²SCAN", "starting_structure": "a calculated one from the Alexandria database"}, "ground_state": {"method": "r²SCAN", "program": "dft", "energy_above_hull_meV_per_atom": 63, "magnetic_order": "none"}, "notes_on_the_results": {"notes": ["The plasma frequency is 8.58 eV along a, 8.26 along b and 7.82 along c, with a root mean square of 8.23. On their own k-mesh, these sums have 0.27 states per eV and atom at the Fermi level.", "The resistivity times λ is 8.73 × 10⁻¹⁶ Ω m² along a, 9.27 along b and 10.6 along c, with a harmonic mean of 9.47."]}, "run_times": {"this_property": ["r²SCAN single point with band energies (8 atoms, 432 k-points, bands at 110 k-points): 43 s on 4 vCPUs (Intel Xeon).", "r²SCAN single point with band energies, 7 runs (8 atoms, 432 k-points): from 10 s (bands at 258 k-points) to 26 s (bands at 320 k-points) on 16 vCPUs, summing to 2.0 min.", "BoltzTraP2, band interpolation and Boltzmann transport, 4 runs (8 atoms, 6 bands): from 16 s (110 irreducible k-points) to 33 s (1,734 irreducible k-points) on 4 vCPUs (AMD EPYC), summing to 87 s.", "Together these used 41 vCPU-minutes."]}}